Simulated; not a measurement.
{"formula": "Li6OsN4", "space_group": "P4_2/nmc", "property": "magnetic ordering temperature, exchange couplings and magnons", "method": {"name": "r²SCAN fit to collinear orders' energies, with a classical Monte Carlo", "program": "The DFT code and UppASD 6.0.2", "known_error": "On insulators in our tests, it came within a quarter of the measured ordering temperature for 8 of 17, and was mostly too high."}, "notes": ["The couplings are from the energies of collinear orders, with the relaxed crystal held. 14 runs were made, in cells of up to 44 atoms. The k-meshes have 45 to 90 points.", "The Curie–Weiss temperature is much rougher than an ordering temperature, and can have the wrong sign where couplings compete.", "With the same couplings, quantum spins S would have mean-field and Curie–Weiss temperatures (S + 1)/S times as large as these classical ones.", "The values leave out spin–orbit coupling.", "The remaining notes are on the crystal's structure and ground state.", "With spin–orbit coupling a gap in r²SCAN is usually too narrow, so it needn't be nearer the real one than the gap without.", "The magnetic orders were compared without spin–orbit coupling, which is strong on Os, and can change which is lowest.", "r²SCAN can choose the wrong magnetic order, or give one to a crystal that really has none."], "caution": "Some of these results are doubtful; see the notes after them.", "values": {"neel_temperature_K": null}, "structure": {"origin_choice": 2, "cell": {"a": 6.647, "c": 4.854}, "sites": [["Li", "4d", 0.25, 0.25, 0.155], ["Li", "8f", 0.5358, 0.4642, 0.25], ["Os", "2a", 0.75, 0.25, 0.75], ["N", "8g", 0.25, -0.0038, 0.4414]], "relaxed_in": "r²SCAN", "starting_structure": "a calculated one from the Materials Project"}, "ground_state": {"method": "r²SCAN", "program": "dft", "energy_above_hull_meV_per_atom": 0, "magnetic_order": "antiferromagnetic"}, "notes_on_the_results": {"notes": ["The fit is too poor for any of the figures below to be given as a value. Such a misfit comes from couplings of more than two spins, from orbitals that are filled differently in different orders, or from longer couplings than could be fitted.", "They are fitted to E = −Σ J e·e over pairs of unit vectors, so a positive J favours parallel spins. There are 5 couplings, out to 9.4 Å, which take in those of longer bonds. Of the couplings, 2 are too small to tell from none, and taken as none. The fit has no separate term for one bond within that reach, at 8.67 Å, so its coupling is either missing or taken in by others. The fit misses the energies by 1.2 meV per spin, where those energies span 15 meV per spin. The spins are Os 1.8 μB, by the orders' net moments.", "The chief couplings in meV, each with the first atom's number of such neighbours and how their spins lie: Os–Os −1.28 (8 at 5.29 Å, half opposed), −2.01 (4 at 6.65 Å, opposed), +0.78 (4 at 9.40 Å, parallel).", "All of one atom's couplings add up to: Os +11.1 meV. In such a sum each counts as positive where it favours this order. In the model, parallel spins lie 13 meV per spin above this order, with the structure held.", "In the model this order is stable against every small turn, so no spiral, canting or other order lies lower.", "In a classical Monte Carlo (UppASD) it orders at 21 K, against 43 K in mean field. In one direction its order has next to no stiffness, since its layers or chains are hardly coupled or since couplings cancel, and a lone layer or chain of such spins never quite orders. So the Monte Carlo's figure is only an estimate: the temperature at which the order spreads across the finite sample that was simulated, or across one of its layers. Whether and where the real crystal orders would depend on its anisotropy and on quantum fluctuations, which are left out. Couplings that oppose this order cancel 32% of those that favour it. The Monte Carlo's figure is sensitive to errors in that share. The Curie–Weiss temperature is −59 K for these classical spins.", "Magnons, by UppASD's linear spin-wave theory without anisotropy: their band is 16 meV wide, and the lowest branch's long waves travel at up to 5.0 km/s. Another branch, with little or no gap, reaches 11 km/s, by the same theory in our own scripts. The second is taken as the magnons' speed.", "The remaining notes are on the crystal's structure and ground state.", "Without a U, the gap in r²SCAN of a compound with moments on an open d shell can be several times too narrow."]}, "run_times": {"this_property": ["r²SCAN single point, 12 runs (44 atoms, spin-polarised): from 11 s (54 k-points) to 35 s (48 k-points) on 16 vCPUs, summing to 4.2 min.", "r²SCAN single point, 2 runs (22 atoms, 90 k-points, spin-polarised): 27 to 41 s each on 4 vCPUs (Intel Xeon).", "UppASD, classical Heisenberg Monte Carlo temperature scan with the model's ground state and spin waves (4 spins and 32 couplings per cell, supercells of some thousands of spins): 89 s on 16 vCPUs (AMD EPYC).", "Together these used 95 vCPU-minutes."]}}